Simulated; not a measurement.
{"formula": "Pb2ZrTiO6", "space_group": "Cm", "property": "Bader charges", "method": {"name": "r²SCAN, with Bader's analysis of the density", "program": "our DFT code", "known_error": "In our tests on over 100 crystals, our DFT code's and VASP's mean charges of an element differed by 0.01 e in the median, and by about 0.3 e at most, in perchlorates, where our DFT code's match a calculation with all the electrons."}, "notes": ["Sites are numbered by element in the order of the structure's list, and are given only where an element's atoms differ by 0.05 e or more.", "A Bader charge is not an oxidation state: in a salt it's usually smaller, and in an alloy it also counts how the atoms share the space.", "Our own script averages the atoms' charges, and gives any maximum of the density on a bond between two like atoms of a non-metal or metalloid to those atoms.", "The values leave out spin–orbit coupling.", "The remaining notes are on the crystal's structure and ground state.", "In a wide-gap oxide of Ti, V, Nb, Ta, Mo or W, the gap in r²SCAN is typically 0 to 15% below the measured edge of absorption, by our tests.", "With spin–orbit coupling a gap in r²SCAN is usually too narrow, so it needn't be nearer the real one than the gap without."], "caution": "The crystal's structure or ground state is in some doubt; see the notes after the results.", "structure": {"cell": {"a": 5.962, "b": 5.804, "c": 7.983, "beta": 90.44}, "sites": [["Pb", "2a", 0, 0, 0], ["Pb", "2a", 0.001, 0, 0.5207], ["Zr", "2a", 0.4454, 0, 0.2727], ["Ti", "2a", 0.4693, 0, 0.7731], ["O", "2a", 0.3984, 0, 0.0136], ["O", "2a", 0.4001, 0, 0.5399], ["O", "4b", 0.1559, 0.2506, 0.7797], ["O", "4b", 0.1641, 0.2363, 0.2844]], "relaxed_in": "r²SCAN", "starting_structure": "a calculated one from the Alexandria database"}, "values": {"mean_charges_e": {"Pb": 1.4, "Zr": 2.66, "Ti": 2.29, "O": -1.29}, "charges_of_unlike_sites_e": {"O1": -1.31, "O2": -1.29, "O3": -1.23, "O4": -1.35}, "mean_basin_volumes_Å3": {"Pb": 20.6, "Zr": 10.0, "Ti": 7.3, "O": 13.3}}, "ground_state": {"method": "r²SCAN", "program": "our DFT code", "energy_above_hull_meV_per_atom": 29, "magnetic_order": "none"}, "notes_on_the_results": {"notes": ["The remaining notes are on the crystal's structure and ground state.", "Another structure of this formula, one from the Materials Project in space group P4mm, lies 8 meV per atom below the crystal."]}, "run_times": {"this_property": ["Our DFT code, r²SCAN single point with Bader charges (10 atoms, 300 k-points): 26 s on 4 vCPUs (AMD EPYC)."]}}